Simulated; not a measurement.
{"formula": "Cs2HgPdF6", "space_group": "I4/mmm", "property": "electric field gradients and quadrupole couplings", "method": {"name": "r²SCAN", "program": "dft", "known_error": "These runs use's own PAW data, which differ from the ground state's."}, "notes": ["The gradients are for atoms at rest. Vzz is the tensor's principal value of largest size. A coupling is the size of eQVzz/h, for the isotope's tabulated quadrupole moment Q (Stone, IAEA, INDC(NDS)-0833, 2021). A site's number counts its element's sites in the structure's order.", "Spin–orbit coupling is left out, which can move the gradients at and beside Hg. In our tests it moved some heavy elements' by next to nothing, and Bi's in Bi₂Se₃ by over half.", "We haven't compared a gradient at Hg with measurement, so the known error doesn't cover it.", "The remaining notes are on the crystal's structure and ground state.", "In our tests on compounds of Rh, Ir, Pd, Pt or Au with oxygen or a halogen, the gap in r²SCAN was typically 30 to 50% narrower than HSE06's, which may itself be too wide."], "values": {"sites": {"Cs": {"Vzz_1e21_V_per_m2": -0.116, "asymmetry": 0.0, "isotope": "133Cs", "quadrupole_coupling_size_MHz": 0.0096, "highest_NQR_line_MHz": 0.0021}, "Hg": {"Vzz_1e21_V_per_m2": -38.6, "asymmetry": 0.0, "Vzz_axis": "along c (towards a neighbouring F)", "isotope": "201Hg", "quadrupole_coupling_size_MHz": 362, "highest_NQR_line_MHz": 181}, "Pd": {"Vzz_1e21_V_per_m2": null}, "F1": {"Vzz_1e21_V_per_m2": 15.5, "asymmetry": 0.0}, "F2": {"Vzz_1e21_V_per_m2": 15.5, "asymmetry": 0.04}}}, "structure": {"cell": {"a": 6.319, "c": 9.69}, "sites": [["Cs", "4d", 0, 0.5, 0.25], ["Hg", "2a", 0, 0, 0], ["Pd", "2b", 0, 0, 0.5], ["F", "4e", 0, 0, 0.2108], ["F", "8h", 0.2778, 0.2778, 0]], "relaxed_in": "r²SCAN", "starting_structure": "a calculated one from the Open Quantum Materials Database"}, "ground_state": {"method": "r²SCAN", "program": "dft", "energy_above_hull_meV_per_atom": 12, "magnetic_order": "none"}, "notes_on_the_results": {"notes": ["In 10²¹ V/m², Vzz comes out as −29.6 (asymmetry 0.00) at Pd. That isn't given as a value, since it's what is left of large parts that cancel, on which our codes have disagreed."]}, "run_times": {"this_property": ["r²SCAN single point with electric field gradients (10 atoms, 200 k-points): 7 s on 4 vCPUs (Intel Xeon)."]}}